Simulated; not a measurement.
{"property": "core-level binding energies and their shifts (XPS)", "surface": "bare β-Si₃N₄(0001)", "species": "AlEt3 (triethylaluminium), adsorbed whole. Its Al is bonded to 1 N of the surface; 1 of its C is bonded to 1 Si of the surface.", "structure_from": "r²SCAN+rVV10 in our DFT code relaxed it, after a search with a learned potential. It's the lowest structure found in which the adsorbate stays whole, but the search also met a lower product of a reaction. In that functional it lies at -4.34 eV from the clean slab and the free adsorbate.", "series": ["Core levels after adsorption of compounds of Al on bare β-Si₃N₄(0001), changing the ligands", "Core levels after adsorption of AlEt3 on β-Si₃N₄(0001), changing how the surface is ended"], "slab": "The slab was cut from the bulk crystal, with five atomic planes. Its lowest layers are held at the bulk's places, and their cut bonds are capped with H. Its top was annealed with the learned potential PET-MAD-S 1.6, and r²SCAN+rVV10 then chose among several forms. Here its cell has 45 Si, 60 N, 33 H, Al and 6 C in all, on 1.50 nm², which makes 0.67 of the added species per nm². This is the cleaved face, whose threefold Si and twofold N atoms have states in the gap. The crystal's own narrow channels run straight through the slab, to its held back. The clean face is metastable, as a rearranged form of a slab of 123 atoms lies about 1.5 eV lower in r²SCAN+rVV10.", "definition": "A binding energy is the energy that takes one electron out of that atom's core shell, with the other electrons relaxed and the nuclei held, as in the main line of an X-ray photoelectron spectrum (XPS). It counts from the clean face's vacuum level, with the substrate's own lines held where they are on the clean face, as spectra are aligned in practice. A measured spectrum counts from the sample's Fermi level, and so lies several eV lower, so it's the distances between the lines here, the substrate's included, that compare with one. A shift is this line less the other, so that a positive one is a higher binding energy. Its initial-state part is the change in the depth of the shell's Kohn–Sham level without a hole, and its final-state part is the rest, which is negative where the hole is better screened. Satellites, multiplets and vibrations are left out.", "method": "Plane-wave PAW DFT in VASP 6.6.1, in r²SCAN, HSE06 and PBEsol, all on that one structure, with a cutoff of 450 eV, real-space projectors, Gaussian smearing of 0.05 eV, the Γ point, and the Coulomb kernel cut off across the vacuum. The PAW files are Si_GW, N_GW, H, Al_GW and C. Each energy is the difference of two self-consistent total energies, with and without the hole (ΔSCF). The hole is spherical and has no spin, and the rest of the core is frozen. The runs have no spin. The electron leaves the slab. Our own classical correction turns the thin slab, with a hole in every cell, into a thick solid with one hole. It treats the hole as a charge in a layered dielectric (after Komsa and Pasquarello, Phys. Rev. Lett. 110, 095505, 2013), whose permittivity is the slab's own answer to a field in r²SCAN. With a hole the bands' fillings are held, with few or no empty bands, so VASP's warnings of too few bands and of their order are expected. The energy is minimised until a step gains under 3 meV, or for at most 16 steps (twice, if those still gain over 30), in PBEsol from the ground state's orbitals, and then in each other functional from the last one's. That aims at the state which grows out of the ground state, though where the hole pulls an empty level down, electrons can drift into it. Charges are Bader's, from critic2, and count the hole's own. They're only a rough guide to a shift, since a hole makes its atom's basin swell, and the border between two atoms of one element moves easily. So a species' gain of Bader electrons overstates what the hole draws from the slab, most of all where its atom is bonded to the surface. A bond here is a distance within about 0.4 Å of the sum of two covalent radii.", "scale": "The calculation gives only differences, so each functional is made to match one measured line of each element, which no shift depends on: Al 2p3/2 at 72.7 eV from the Fermi level in aluminium (as given by Preobrajenski et al., 2021), with HSE06 made to match r²SCAN on AlCl3 gas instead; C 1s at 290.84 eV in CH4 gas (as given by Wang and Chong, 2025); Si 2p3/2 at 107.1 eV in SiH4 gas (our estimate from the 107.3 eV that Ozaki et al., 2016 give for Si 2p, which we take for the doublet's centre); N 1s at 405.52 eV in NH3 gas (as given by Jana and Herbert, 2023). ", "known_errors": "Our lab check was on OH, water and small molecules on oxides, half of them on TiO₂. r²SCAN missed 14 measured shifts between two lines of one element in one sample by 0.30 eV on average, or 11% of their mean size (HSE06 by 0.31 eV and PBEsol by 0.29 eV), and by 1.1 at most, and had the right sign in 14 of the 14 of 0.2 eV or more. It missed 4 distances between lines of unlike elements by 0.34 eV on average, or 0.16% (HSE06 by 0.26 eV and PBEsol by 0.53 eV), and by 0.5 at most. That met our own marks. It had no case like this one, with such a species on this sort of substrate, so these values' errors may be larger. The scale of Al is set in a metallic crystal, and carries over to other materials less well. On such scales r²SCAN's binding energies of gases were off from measurements by -0.1 to +0.1 eV for Sn, -1.2 to -0.3 eV for Ti, -1.1 to -0.3 eV for Cr, +0.3 to +0.4 eV for Fe and +0.2 to +0.9 eV for Co (at most 0.3%), and no other element was tested. A distance between such a line and another element's has that error too, and shifts between like compounds should be surer. On the molecules by which we chose the PAW files, r²SCAN's shifts differed on average from those of all-electron PySCF, whose whole core relaxes, by 0.15 eV for Al (6%; 6 molecules; 0.09 eV in the final-state part alone), 0.05 eV for C (1%; 10 molecules; 0.03 eV in the final-state part alone), 0.18 eV for Si (7%; 6 molecules; 0.11 eV in the final-state part alone) and 0.04 eV for N (1%; 8 molecules; 0.02 eV in the final-state part alone). In tests on a few insulators and semiconductors, a line moved by 0.03 eV on average and 0.16 at most with the holes twice as far apart, at the same coverage (21 holes, in PBEsol); by 0.03 eV on average and 0.10 at most with a thicker slab (9 holes, in PBEsol); by 0.01 eV on average and 0.08 at most with a finer k-mesh (15 holes, in PBEsol); by 0.03 eV on average and 0.13 at most with a cutoff of 600 eV and exact projectors (9 holes, in r²SCAN). Between our thin slabs of one compound, the distance of the substrate's own lines from each other varies by up to about 0.4 eV (0.7 in SrTiO₃). No shift of a surface species from a free molecule was checked against measurements, and such a one also has the error of the face's vacuum level. The lines are for this coverage, and include the field of the species in the other cells. In three PBEsol tests outside metals, a quarter of the coverage moved a line by 0.14 to 0.37 eV, or 14 to 27% of the species' change to the vacuum level. A line also depends on its structure: bonds 0.02 Å shorter moved one molecule's Hf 4f by 0.22 eV.", "substrate": {"about": "Its own lines are of a hole on one atom near the clean slab's middle, which is only 3 Å under its outermost atoms, moved by their initial-state shifts to the mean of that element's atoms there.", "binding_energy_eV": {"Si 2p3/2": {"r²SCAN": 106.81, "HSE06": 106.81, "PBEsol": 106.73}, "N 1s": {"r²SCAN": 402.64, "HSE06": 402.66, "PBEsol": 402.81}}, "standard_deviation_of_those_atoms'_levels_in_r²SCAN_eV": {"Si": 0.15, "N": 0.25}, "electronic_permittivity_in_the_slab's_middle_in_r²SCAN": 4.3, "change_of_the_vacuum_level_from_the_clean_face's_in_r²SCAN_eV": -1.1}, "lines": [{"line": "Al 2p3/2", "atom": "Al1", "which_is": "Al in AlEt3, bonded to 3 C, and to N of the surface", "atoms_like_it_with_itself": 1, "bond_lengths_ang": {"C": [1.95, 2.0, 2.29], "surface N": [1.86]}, "height_over_the_clean_face's_outermost_heavy_atom_ang": 1.6, "binding_energy_eV": {"r²SCAN": 79.4, "HSE06": 79.34, "PBEsol": 79.27}, "shifts": [{"from": "free AlEt3's Al bonded to 3 C", "eV": {"r²SCAN": 0.49, "HSE06": 0.46, "PBEsol": 0.39}, "initial-state_part_in_r²SCAN_eV": 1.87, "final-state_part_in_r²SCAN_eV": -1.38}], "in_r²SCAN": {"bader_charge_without_and_with_the_hole_e": [2.31, 2.37], "species'_gain_of_bader_electrons_with_the_hole": 0.29, "correction_for_the_hole's_images_already_included_eV": 2.12}}, {"line": "C 1s", "atom": "C2", "which_is": "C in AlEt3, bonded to 2 H, C and Al, and to Si of the surface", "atoms_like_it_with_itself": 1, "bond_lengths_ang": {"H": [1.1, 1.11], "C": [1.53], "Al": [2.29], "surface Si": [1.9]}, "height_over_the_clean_face's_outermost_heavy_atom_ang": 1.4, "binding_energy_eV": {"r²SCAN": 290.5, "HSE06": 290.52, "PBEsol": 290.55}, "shifts": [{"from": "free AlEt3's C bonded to 2 H, C and Al", "eV": {"r²SCAN": 1.14, "HSE06": 1.13, "PBEsol": 1.07}, "initial-state_part_in_r²SCAN_eV": 2.49, "final-state_part_in_r²SCAN_eV": -1.35}], "in_r²SCAN": {"bader_charge_without_and_with_the_hole_e": [-0.77, -1.48], "species'_gain_of_bader_electrons_with_the_hole": 0.23, "correction_for_the_hole's_images_already_included_eV": 2.1}}, {"line": "C 1s", "atom": "C3", "which_is": "C in AlEt3, bonded to 2 H, C and Al", "atoms_like_it_with_itself": 2, "bond_lengths_ang": {"H": [1.09, 1.1], "C": [1.53], "Al": [1.95]}, "height_over_the_clean_face's_outermost_heavy_atom_ang": 2.3, "binding_energy_eV": {"r²SCAN": 289.51, "HSE06": 289.53, "PBEsol": 289.6}, "shifts": [{"from": "free AlEt3's C bonded to 2 H, C and Al", "eV": {"r²SCAN": 0.14, "HSE06": 0.13, "PBEsol": 0.12}, "initial-state_part_in_r²SCAN_eV": 1.29, "final-state_part_in_r²SCAN_eV": -1.15}], "in_r²SCAN": {"bader_charge_without_and_with_the_hole_e": [-0.64, -1.33], "species'_gain_of_bader_electrons_with_the_hole": 0.17, "range_of_the_like_atoms'_initial-state_shifts_from_this_one_eV": [0.0, 0.34], "correction_for_the_hole's_images_already_included_eV": 2.21}}, {"line": "C 1s", "atom": "C4", "which_is": "C in AlEt3, bonded to 3 H and C", "atoms_like_it_with_itself": 1, "bond_lengths_ang": {"H": [1.09, 1.09, 1.09], "C": [1.53]}, "height_over_the_clean_face's_outermost_heavy_atom_ang": 2.6, "binding_energy_eV": {"r²SCAN": 290.93, "HSE06": 290.91, "PBEsol": 290.89}, "shifts": [{"from": "free AlEt3's C bonded to 3 H and C", "eV": {"r²SCAN": 0.58, "HSE06": 0.56, "PBEsol": 0.52}, "initial-state_part_in_r²SCAN_eV": 1.65, "final-state_part_in_r²SCAN_eV": -1.07}], "in_r²SCAN": {"bader_charge_without_and_with_the_hole_e": [0.0, -1.09], "species'_gain_of_bader_electrons_with_the_hole": 0.15, "correction_for_the_hole's_images_already_included_eV": 2.27}}, {"line": "C 1s", "atom": "C5", "which_is": "C in AlEt3, bonded to 3 H and C", "atoms_like_it_with_itself": 2, "bond_lengths_ang": {"H": [1.09, 1.09, 1.13], "C": [1.53]}, "height_over_the_clean_face's_outermost_heavy_atom_ang": 2.0, "binding_energy_eV": {"r²SCAN": 290.88, "HSE06": 290.93, "PBEsol": 290.83}, "shifts": [{"from": "free AlEt3's C bonded to 3 H and C", "eV": {"r²SCAN": 0.53, "HSE06": 0.58, "PBEsol": 0.46}, "initial-state_part_in_r²SCAN_eV": 2.3, "final-state_part_in_r²SCAN_eV": -1.77}], "in_r²SCAN": {"bader_charge_without_and_with_the_hole_e": [-0.03, -1.08], "species'_gain_of_bader_electrons_with_the_hole": 0.19, "range_of_the_like_atoms'_initial-state_shifts_from_this_one_eV": [0.0, 0.39], "correction_for_the_hole's_images_already_included_eV": 2.13}}, {"line": "Si 2p3/2", "atom": "Si6", "which_is": "surface Si bonded to 3 N, and to C of the species", "atoms_like_it_with_itself": 1, "bond_lengths_ang": {"N": [1.63, 1.78, 1.82], "species C": [1.9]}, "height_over_the_clean_face's_outermost_heavy_atom_ang": -0.2, "binding_energy_eV": {"r²SCAN": 106.24, "HSE06": 106.25, "PBEsol": 106.2}, "shifts": [{"from": "the substrate's own line", "eV": {"r²SCAN": -0.57, "HSE06": -0.56, "PBEsol": -0.53}, "initial-state_part_in_r²SCAN_eV": -0.53, "final-state_part_in_r²SCAN_eV": -0.04}], "in_r²SCAN": {"bader_charge_without_and_with_the_hole_e": [2.99, 2.7], "correction_for_the_hole's_images_already_included_eV": 1.94}}, {"line": "N 1s", "atom": "N7", "which_is": "surface N bonded to 2 Si, and to Al of the species", "atoms_like_it_with_itself": 1, "bond_lengths_ang": {"Si": [1.66, 1.75], "species Al": [1.86]}, "height_over_the_clean_face's_outermost_heavy_atom_ang": -0.2, "binding_energy_eV": {"r²SCAN": 402.98, "HSE06": 403.02, "PBEsol": 403.14}, "shifts": [{"from": "the substrate's own line", "eV": {"r²SCAN": 0.35, "HSE06": 0.36, "PBEsol": 0.33}, "initial-state_part_in_r²SCAN_eV": 0.35, "final-state_part_in_r²SCAN_eV": 0.0}], "in_r²SCAN": {"bader_charge_without_and_with_the_hole_e": [-2.28, -1.71], "correction_for_the_hole's_images_already_included_eV": 1.95}}], "agreement_of_the_functionals": {"shifts_whose_sign_they_agree_on": 7, "shifts_whose_sign_they_disagree_on": 0, "their_mean_span": "0.06 eV, or 12% of the shifts' mean size"}, "clean_face's_top_atoms'_binding_energies_in_r²SCAN_eV": ["N bonded to 3 Si, 0.0 Å deep: 404.16", "Si bonded to 3 N, 0.5 Å deep: 107.24", "N bonded to 2 Si, 0.2 Å deep: 401.74", "Si bonded to 4 N, 1.6 Å deep: 106.64", "N bonded to 3 Si, 1.7 Å deep: 402.12", "N bonded to 3 Si, 1.7 Å deep: 402.98"], "structure": {"about": "In Å, with z along the outward normal. The atoms with lines are numbered, and the rest of the species and the slab's nearest atoms follow.", "cell_ang": [[13.158, 0.0, 0.0], [-6.579, 11.395, 0.0], [0.0, 0.0, 21.0]], "atoms": ["Al1 0.00 0.00 0.00", "C2 -1.61 -1.62 -0.17", "C3 -0.57 1.72 0.72", "C4 -2.37 -2.07 1.08", "C5 0.55 2.70 0.40", "Si6 -1.99 -2.58 -1.76", "N7 0.44 -0.23 -1.79", "H 1.54 2.38 0.73", "H 0.54 2.86 -0.72", "H 0.40 3.73 0.73", "H -1.51 2.11 0.31", "H -0.68 1.65 1.81", "H -3.42 -1.80 1.00", "H -2.30 -3.15 1.18", "H -1.97 -1.61 1.99", "H -0.54 -1.88 -0.06", "H -1.87 -0.57 -0.41", "C 2.71 -1.26 0.29", "C 1.50 -0.78 1.06", "H 2.50 -1.60 -0.79", "H 3.55 -0.58 0.26", "H 3.09 -2.25 0.55", "H 1.81 -0.02 1.78", "H 1.10 -1.61 1.66", "N -1.29 -4.05 -1.79", "Si 2.09 -0.34 -1.96", "Si -0.58 -0.25 -3.21", "N -1.61 -1.63 -3.22", "N -3.80 -2.68 -1.60", "Si 1.95 2.66 -1.97", "N 2.77 -3.64 -1.80", "N -1.38 3.56 -1.81", "N -3.81 0.16 -1.78", "N 2.61 -1.24 -3.29", "N 0.83 2.49 -3.26", "N 2.82 1.19 -1.57", "N 5.20 -0.25 -1.79", "N 2.80 4.00 -1.78", "N -1.59 1.15 -3.18", "Si 3.28 -2.86 -3.21", "Si -0.90 2.74 -3.20", "Si -0.93 -4.86 -3.18", "N 0.38 -0.28 -4.70", "Si -2.03 -2.46 -4.70", "Si -4.58 -1.23 -2.05", "Si 4.49 1.16 -2.05", "Si -4.64 -4.10 -2.06", "N -1.32 -4.03 -4.71"]}, "run_times": ["the ground state of a slab in VASP, in PBEsol and then r²SCAN and then HSE06, with its answer to a field (145 atoms): 1,162 s on 16 vCPUs (AMD EPYC).", "a core hole of a slab in VASP, in PBEsol and then r²SCAN and then HSE06, 7 runs (145 atoms): 593 to 882 s each on 16 vCPUs (AMD EPYC, Intel Xeon)."]}